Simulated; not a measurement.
{"formula": "Cu3In2GaSe6", "space_group": "C2", "property": "elastic stiffness", "method": {"name": "r²SCAN, from the stresses under strains of about 1% with the atoms relaxed, at 0 K", "program": "dft", "known_error": "In our tests of r²SCAN on semiconductors and insulators without moments, the bulk modulus was typically 6% from the measured one (167 crystals), and the shear modulus 4%, mostly too high (57). The strained cells have tetrahedra with Blöchl's correction."}, "notes": ["The constants are the independent ones, in Voigt's notation, with x along a and y in the plane of a and b.", "The first three moduli are a polycrystal's, as Hill's means of Reuss's and Voigt's bounds, and they give the sound speeds and the Debye temperature. The hydrostatic bulk modulus is a single crystal's, in the limit of zero pressure. The minimum conductivity is Cahill's estimate of what vibrations alone would carry in the same solid fully disordered, at high temperature, and isn't the crystal's.", "An elastically stable crystal can still have unstable vibrations.", "The remaining notes are on the crystal's structure and ground state.", "r²SCAN puts Cu's and Ag's filled d levels too high, so such a compound's gap is typically 0.6 to 1.1 eV too narrow, and can close."], "structure": {"cell": {"a": 8.107, "b": 11.491, "c": 12.828, "beta": 108.41}, "sites": [["Cu", "2a", 0, 0, 0], ["Cu", "2b", 0, 0.2508, 0.5], ["Cu", "4c", 0.1661, 0.502, 0.3288], ["Cu", "4c", 0.1717, 0.7517, 0.8412], ["In", "2a", 0, 0.501, 0], ["In", "2b", 0, 0.7516, 0.5], ["In", "4c", 0.1656, 1.0014, 0.3295], ["Ga", "4c", 0.1659, 0.2509, 0.8318], ["Se", "4c", 0.0745, 0.6287, 0.6802], ["Se", "4c", 0.0765, 0.8686, 0.1552], ["Se", "4c", 0.089, 0.3692, 0.1752], ["Se", "4c", 0.0968, 0.1321, 0.6652], ["Se", "4c", 0.2306, 0.3798, 0.4897], ["Se", "4c", 0.2326, 0.1303, -0.0034]], "relaxed_in": "r²SCAN", "starting_structure": "a calculated one from the Materials Project"}, "values": {"bulk_modulus_GPa": 63.8, "shear_modulus_GPa": 25.9, "young_modulus_GPa": 68.4, "poisson_ratio": 0.32, "elastically_stable": true, "elastic_constants_GPa": {"C11": 104, "C12": 53.4, "C13": 32.6, "C22": 85.3, "C23": 53.7, "C33": 105, "C44": 36.3, "C55": 15.7, "C66": 36.2, "C15": -0.3, "C25": 0.0, "C35": 0.3, "C46": 0.0}, "density_g_per_cm3": 5.65, "hydrostatic_bulk_modulus_GPa": 63.8, "bulk_modulus_bounds_GPa": [63.8, 63.8], "shear_modulus_bounds_GPa": [23.8, 28.0], "universal_anisotropy_index": 0.89, "bulk_over_shear_modulus": 2.47, "young_moduli_along_x_y_z_GPa": [70.7, 43.5, 71.4], "linear_compressibilities_along_x_y_z_per_TPa": [5.37, 5.05, 5.27], "longitudinal_sound_speed_km_per_s": 4.17, "transverse_sound_speed_km_per_s": 2.14, "mean_sound_speed_km_per_s": 2.4, "debye_temperature_K": 249, "minimum_lattice_thermal_conductivity_W_per_m_K": 0.57}, "ground_state": {"method": "r²SCAN", "program": "dft", "energy_above_hull_meV_per_atom": 4, "magnetic_order": "none"}, "run_times": {"this_property": ["r²SCAN relaxation in a fixed cell for the elastic constants, 8 runs (24 atoms, 256 k-points): from 95 s (4 steps) to 3.3 min (5 steps) on 16 vCPUs (AMD EPYC), summing to 18 min."]}}